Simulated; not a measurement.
{"material": "Pm-3m CuAu₃(111) on C2/c Pd₅B₂(100)", "family": "joints between two conductors", "design": {"substrate": "Pd5B2", "film": "CuAu3", "fit": 1}, "method": "One abrupt interface between two stoichiometric slabs in vacuum, at 0 K, with the film strained to the substrate. Indices are on the axes of each space group's standard setting. Each crystal was relaxed beforehand in r²SCAN+rVV10 in VASP. The learned potential PET-MAD ranked its faces and endings, and with D3 chose the arrangement, and but for magnetic metals and some other magnets set the film's thinning and inner displacements and each slab's far face, which DFT holds as they are. r²SCAN+rVV10 in our DFT code (PAW, 480 eV, dipole correction) relaxed up to 6 Å on each side of the interface, and the same atoms of each slab alone, for up to three pairs of endings. The values are those of the pair with the highest work of separation less the cost of its two cuts, which is the potential's less what the bare slabs gain in DFT. That pair's bare substrate is then looked up in a table, made once beforehand, of the slabs that this library's calculations relaxed for the same cut of that face. The lowest in the same cell and on the same k-mesh is taken, unless one on another mesh, or in a smaller cell that tiles this one, is clearly lower. Any with more paired anions is passed over. The table's slab is run as it stands, in this cell and on this k-mesh, and here it's 0.05 J/m² lower than the search's own. So the work of separation, the substrate's bare levels and the contact potential are that slab's. The bare film is the search's own, and may not be its lowest.", "check_against_measurements": {"summary": "The works were compared with published values for 30 pairs. The 6 pairs of solid elements, whose values rest on estimated surface energies, were 0.27 J/m² off (root mean square), but the 24 of a metal on a carbide, nitride or boride, mostly measured as liquid drops and then raised by 28% (the median by which the solid metals' calculated surface energies exceed their liquids' measured surface tensions), were 1.3 J/m² too high on average, and their differences hardly beat predicting none (1.15 against 1.26 J/m²). The work functions of 41 faces, nearly all of elements, were 0.31 eV off, and 0.11 eV too low on average. Works between other compounds, and the distance, are unchecked. About a fifth of the library was added after this comparison: most of its magnets, ordered alloys and semimetals, every crystal of over 24 atoms, and those with Pr, Nd or a noble gas.", "properties": {"work of separation": {"bar": "missed, with an error in a change of 1.18 J/m², against a bar of 0.45 and 1.44 for predicting no change", "least_change_taken_as_resolved": "1.45 J/m²"}, "contact potential": {"bar": "missed, with an error in a change of 0.41 eV, against a bar of 0.30 and 0.82 for predicting no change", "least_change_taken_as_resolved": "0.45 eV"}}}, "warnings": ["Nothing tests how far the two crystals would react in time, or whether this interface could be grown. Other faces, endings or oxygen contents can give very different values."], "caution": "Some of these results are doubtful; see the notes after them.", "substrate": {"formula": "Pd5B2", "space_group": "C2/c", "lattice_lengths_A": [12.818, 4.963, 5.477], "face": "(100)", "cells_in_the_ending": 1, "outer_planes_before_relaxing": "Pd₂, Pd₂B₂ at 1.3 Å, Pd₂ at 2.7 Å", "on_the_relaxed_bare_face": "each element's outermost atom lies at a depth of 0.0 Å for Pd and 1.5 Å for B", "bare_work_function_eV": 4.91}, "film": {"formula": "CuAu3", "space_group": "Pm-3m", "lattice_lengths_A": [3.999, 3.999, 3.999], "face": "(111)", "cells_in_the_ending": 1, "outer_planes_before_relaxing": "CuAu₃, CuAu₃ at 2.3 Å", "on_the_relaxed_bare_face": "each element's outermost atom lies at a depth of 0.0 Å for Au and 0.2 Å for Cu", "note": "The lattice lengths are the unstrained crystal's, and the bare levels the strained film's.", "bare_work_function_eV": 5.15}, "fit": "2 cells of CuAu₃(111) on 2 of Pd₅B₂(100), with [10-1] along [001], in 54.4 Å² and 96 atoms; the film is strained by +1.3% and −3.1% in the plane and +1.3% along its normal", "values": {"work_of_separation_J_per_m2": 2.7, "shortest_distance_across_A": 2.58, "contact_potential_eV": 0.24}, "standard_errors": {}, "definitions": {"work_of_separation_J_per_m2": "The energy to part the interface into two relaxed slabs, with the film still strained.", "shortest_distance_across_A": "The shortest distance between an atom of the substrate and one of the film.", "contact_potential_eV": "The film's work function less the substrate's, on the bare faces that join."}, "search": ["the learned potential PET-MAD, with D3's dispersion, relaxed 30 placings of 3 pairs of endings, and has a work of separation of 2.84 J/m² for this one, against its own bare slabs", "Pd₅B₂ ends, before relaxing and in one cell of its face, in Pd₂, Pd₂B₂ at 1.3 Å, Pd₂ at 2.7 Å", "CuAu₃ ends, before relaxing and in one cell of its face, in CuAu₃, CuAu₃ at 2.3 Å"], "other_endings": ["with Pd₅B₂ ending in Pd₂, Pd₂B₂ at 1.4 Å, Pd₂ at 2.7 Å, the search's own cells rank 0.13 J/m² behind in the same DFT, and that pair was taken no further", "with Pd₅B₂ ending in Pd₂B₂, Pd₂ at 1.5 Å, Pd₂ at 2.4 Å, the search's own cells rank 0.19 J/m² behind in the same DFT, and that pair was taken no further"], "bonding": "shortest distance across 2.58 Å (Cu–Pd, the film's atom first); contacts within 1.17 times their covalent radii and 0.7 Å of both atoms' shortest: Cu–Pd 7.4 per nm² at 2.58–2.69 Å, Au–Pd 38.6 per nm² at 2.67–3.20 Å", "structure": {"cell_A": [[0.0, 5.477, 0.0], [-9.925, 0.0, 0.0], [0.0, 0.0, 35.84]], "symbols": "Pd Pd B B Pd Pd Pd Pd B B Pd Pd Pd Pd Pd Pd B B Pd Pd Pd Pd B B Pd Pd Pd Pd Pd Pd B B Pd Pd Pd Pd B B Pd Pd Pd Pd Pd Pd B B Pd Pd Pd Pd B B Pd Pd Pd Pd Cu Au Au Au Cu Au Au Au Cu Au Au Au Cu Au Au Au Cu Au Au Au Cu Au Au Au Cu Au Au Au Cu Au Au Au Cu Au Au Au Cu Au Au Au", "substrate_atoms": 56, "positions_from_the_learned_potential_A": [[-1.94, 1.75, 6.56], [-3.03, 4.48, 6.56], [-1.21, 3.63, 7.02], [-3.76, 0.89, 7.02], [-0.42, 5.33, 7.84], [-4.55, 2.59, 7.84], [-2.08, 3.37, 9.0], [-2.89, 0.63, 9.0], [-1.48, 4.94, 10.28], [-3.49, 2.2, 10.29], [-0.47, 1.37, 10.4], [-4.5, 4.11, 10.4], [-2.83, 0.57, 11.67], [-2.13, 3.31, 11.67], [-4.53, 2.55, 12.75], [-0.43, 5.28, 12.74], [-3.5, 4.39, 13.15], [-1.46, 1.65, 13.15], [-2.69, 0.38, 14.41], [-2.28, 3.11, 14.41], [-4.76, 4.17, 15.17], [-0.2, 1.42, 15.15], [-4.0, 0.14, 16.5], [-0.98, 2.86, 16.47], [-2.82, 1.95, 16.96], [-2.13, 4.69, 16.9], [-0.3, 1.11, 17.81], [-4.64, 3.91, 17.84], [-6.9, 1.75, 6.56], [-7.99, 4.48, 6.56], [-6.17, 3.63, 7.02], [-8.72, 0.89, 7.02], [-5.38, 5.33, 7.84], [-9.51, 2.59, 7.84], [-7.04, 3.37, 9.0], [-7.85, 0.63, 9.0], [-6.44, 4.94, 10.28], [-8.45, 2.2, 10.29], [-5.43, 1.37, 10.4], [-9.46, 4.11, 10.4], [-7.79, 0.57, 11.67], [-7.1, 3.31, 11.67], [-9.5, 2.55, 12.74], [-5.39, 5.29, 12.75], [-8.47, 4.39, 13.13], [-6.42, 1.66, 13.13], [-7.65, 0.39, 14.39], [-7.22, 3.13, 14.39], [-9.73, 4.15, 15.15], [-5.15, 1.42, 15.18], [-8.94, 0.11, 16.44], [-5.93, 2.87, 16.47], [-7.8, 1.96, 16.84], [-7.07, 4.7, 16.87], [-5.31, 1.2, 17.86], [-9.58, 3.88, 17.82], [-1.3, 2.45, 29.08], [-3.79, 1.09, 29.28], [-1.28, 5.18, 29.27], [-3.79, 3.81, 29.28], [-4.64, 2.45, 26.89], [-2.16, 3.82, 26.86], [-4.63, 5.19, 26.86], [-2.16, 1.07, 26.86], [-3.01, 5.18, 24.53], [-0.53, 1.08, 24.53], [-3.01, 2.44, 24.53], [-0.53, 3.81, 24.53], [-1.44, 2.43, 22.26], [-3.83, 1.07, 22.22], [-1.43, 5.17, 22.2], [-3.84, 3.8, 22.18], [-4.67, 2.44, 20.03], [-2.36, 3.71, 19.58], [-9.85, 2.42, 20.11], [-2.48, 0.96, 19.61], [-6.26, 5.19, 29.08], [-8.75, 3.83, 29.28], [-6.24, 2.44, 29.27], [-8.75, 1.07, 29.28], [-9.6, 5.19, 26.89], [-7.13, 1.08, 26.86], [-9.59, 2.45, 26.86], [-7.12, 3.81, 26.86], [-7.97, 2.44, 24.53], [-5.49, 3.81, 24.53], [-7.97, 5.18, 24.53], [-5.49, 1.08, 24.53], [-6.43, 5.15, 22.35], [-8.78, 3.79, 22.19], [-6.36, 2.41, 22.08], [-8.77, 1.02, 22.18], [-0.08, 5.12, 20.04], [-7.7, 0.58, 19.38], [-5.12, 5.22, 20.16], [-7.13, 3.31, 19.41]], "relaxed_positions_A": [[-1.94, 1.75, 6.56], [-3.03, 4.48, 6.56], [-1.21, 3.63, 7.02], [-3.76, 0.89, 7.02], [-0.42, 5.33, 7.84], [-4.55, 2.59, 7.84], [-2.08, 3.37, 9.0], [-2.89, 0.63, 9.0], [-1.48, 4.94, 10.28], [-3.49, 2.2, 10.29], [-0.47, 1.37, 10.4], [-4.5, 4.11, 10.4], [-2.83, 0.57, 11.67], [-2.13, 3.31, 11.67], [-4.53, 2.53, 12.78], [-0.43, 5.26, 12.77], [-3.5, 4.39, 13.15], [-1.46, 1.65, 13.14], [-2.74, 0.43, 14.39], [-2.22, 3.16, 14.4], [-4.7, 4.13, 15.21], [-0.25, 1.38, 15.19], [-4.01, 0.15, 16.55], [-0.94, 2.87, 16.53], [-2.85, 2.0, 16.9], [-2.1, 4.73, 16.86], [-0.32, 1.16, 17.84], [-4.62, 3.96, 17.88], [-6.9, 1.75, 6.56], [-7.99, 4.48, 6.56], [-6.17, 3.63, 7.02], [-8.72, 0.89, 7.02], [-5.38, 5.33, 7.84], [-9.51, 2.59, 7.84], [-7.04, 3.37, 9.0], [-7.85, 0.63, 9.0], [-6.44, 4.94, 10.28], [-8.45, 2.2, 10.29], [-5.43, 1.37, 10.4], [-9.46, 4.11, 10.4], [-7.79, 0.57, 11.67], [-7.1, 3.31, 11.67], [-9.5, 2.53, 12.77], [-5.39, 5.26, 12.78], [-8.46, 4.39, 13.14], [-6.42, 1.65, 13.14], [-7.7, 0.43, 14.38], [-7.17, 3.18, 14.38], [-9.67, 4.12, 15.2], [-5.2, 1.39, 15.22], [-8.95, 0.13, 16.49], [-5.91, 2.88, 16.52], [-7.83, 2.01, 16.81], [-7.04, 4.74, 16.84], [-5.32, 1.24, 17.9], [-9.56, 3.94, 17.87], [-1.3, 2.46, 29.09], [-3.79, 1.1, 29.3], [-1.28, 5.19, 29.29], [-3.79, 3.82, 29.3], [-4.64, 2.46, 26.9], [-2.16, 3.83, 26.88], [-4.63, 5.2, 26.88], [-2.16, 1.08, 26.88], [-3.01, 5.19, 24.54], [-0.53, 1.09, 24.54], [-3.01, 2.46, 24.54], [-0.53, 3.83, 24.54], [-1.45, 2.46, 22.29], [-3.84, 1.09, 22.22], [-1.44, 5.2, 22.24], [-3.84, 3.83, 22.2], [-4.66, 2.49, 20.08], [-2.34, 3.68, 19.53], [-9.86, 2.44, 20.15], [-2.55, 0.93, 19.55], [-6.26, 5.2, 29.09], [-8.75, 3.84, 29.3], [-6.24, 2.46, 29.29], [-8.75, 1.08, 29.3], [-9.61, 5.2, 26.9], [-7.13, 1.09, 26.88], [-9.59, 2.46, 26.88], [-7.12, 3.82, 26.88], [-7.97, 2.46, 24.54], [-5.49, 3.83, 24.54], [-7.97, 5.19, 24.54], [-5.49, 1.09, 24.54], [-6.43, 5.17, 22.41], [-8.78, 3.8, 22.22], [-6.36, 2.44, 22.09], [-8.77, 1.03, 22.19], [-0.13, 5.16, 20.09], [-7.75, 0.58, 19.34], [-5.2, 5.24, 20.2], [-7.12, 3.3, 19.38]], "largest_force_eV_per_A": 0.028}, "notes_on_the_results": {"warnings": ["Alone, the slab of Pd₅B₂ has rearranged, moving an atom of Pd by 1.2 Å. Its bare levels are that slab's, and the work is measured against it.", "The method joins the film to the table's slab again only where under 0.5 J/m² of work is left, so this joined cell is the search's own, and may not be the lowest. A lower one would have a higher work, and could have another line-up and dipole.", "The comparison with measurements had each search's own bare slabs and joined cell, so it doesn't test a work that is found this way."]}, "run_times": ["structure search with the learned potential PET-MAD and D3 (96 atoms): 170 s on 16 vCPUs (AMD EPYC).", "r²SCAN+rVV10 relaxation of a slab in our DFT code, 7 runs (40 to 96 atoms): 55 to 213 s each on 16 vCPUs (AMD EPYC).", "r²SCAN+rVV10 single point of a slab in our DFT code, 7 runs (40 to 96 atoms): 61 to 271 s each on 16 vCPUs (AMD EPYC).", "r²SCAN+rVV10 single point of the table's slab in our DFT code (56 atoms): 83 s on 16 vCPUs (Intel Xeon)."]}